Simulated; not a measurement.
{"conductor": "NiAl (CsCl type)", "boundary": "Σ5 (310)[001] symmetric tilt boundary", "disorientation_deg": 36.9, "guest": "Sn in place of Ni", "series": ["The resistance that guests add to the Σ5 (310)[001] symmetric tilt boundary of NiAl (CsCl type)", "The resistance that Sn adds to conductors' grain boundaries"], "method": "Landauer transmission at zero bias between two semi-infinite perfect crystals, from plane-wave PAW DFT in our DFT code, in r²SCAN, PBEsol and LAK (the meta-GGA of Lebeda, Aschebrock and Kümmel), all on one structure. The junction's potential comes from a slab of 110 atoms, with about 15 Å or more of each crystal, k-points that span 38 Å or more, a Gaussian smearing of 0.1 eV and no search for lower electronic states. Each crystal's potential comes from a bulk run of its own. The plane waves fade out smoothly around 480 eV in r²SCAN, 360 eV in PBEsol and 570 eV in LAK. The conductance per area, G, is averaged over the electrons' energies at 300 K, with the atoms at rest, and is summed over 974 inequivalent k-points in r²SCAN, which the program refined. With G₁ and G₂ the perfect crystals' ballistic conductances, the specific resistance is 1/G − (1/G₁ + 1/G₂)/2, a formula that takes the arriving electrons' directions to be randomised. 1 fΩ m² is 10⁻¹⁵ Ω m². Those sizes and methods are of the cell with 3.86 guests per nm². The clean boundary has the same cutoffs, in its own repeat.", "structure_found_by": "The clean boundary is flat, ordered and at 0 K. 664 trials on interatomic potentials, ranked by the learned potential PET-MAD, proposed its forms, at the crystal's own composition. r²SCAN relaxed the best in a periodic bicrystal, whose boundaries are about 13 Å apart, and this is the lowest that ended soundly, or the simplest that ties with it. It was then set between two perfect crystals at r²SCAN's lattice, which were held at the offset of that bicrystal's grains, and r²SCAN relaxed the 19 Å between them again, in a slab with about 7 Å or more of each. At 1.29 guests per nm², a learned potential proposed the guest's sites, r²SCAN relaxed 4 of them, and the lowest sound one was taken. Each denser cell starts from that site in a smaller repeat, with no new search, so it needn't be the lowest form at its coverage, and whether it would form wasn't calculated. Every cell was relaxed as a bicrystal with guests at one of its two boundaries, whose grains could part and slide, and then between perfect crystals as the clean one was. The guests are an ordered array, and not a random one. The dilute guest had no moment over 0.1 μB, so no cell has spin.", "tests": "On 15 ordered grain boundaries in 11 conductors, 25 Å of each crystal in the slab changed the resistance by at most 0.5%. Relaxing a region about 10 Å thicker around each of those boundaries changed its resistance by at most 2%. As a second code, SIESTA with TBtrans repeated 200 of our smaller ordered boundaries in PBEsol, on the same structures and by the same formula. Of those, 95 had a guest, and 183 were drawn at random. It gave no result on 2 more. Our DFT code's whole resistance differed from SIESTA's by a median 1.3%, and by at most 20%. In seven null tests, in which the guest was the host's own atom in a shaken supercell, the resistance came within 1.5% of the clean boundary's, and our margin for a real change is twice that. Without the refined run, what the guests add in the main method moved by a median 0.2% of the clean boundary's resistance, and by at most 3%, in 51 cells of 19 cases. A null test at copper's coherent twin was then 3.6% off, so without that run the margin is 7% at a boundary that reflects under a tenth.", "lab_check": "We found no usable measurement of what a known amount of an impurity adds to a boundary's resistance. On elemental metals' clean boundaries this method missed its lab check, as in earlier studies, since real polycrystals resisted up to several times as much.", "the_dilute_site": {"about": "In r²SCAN, PBEsol and RPBE, on r²SCAN's structures, scaled to each method's lattice, at a fixed length and at 0 K. A negative energy favours the boundary over the guest's lowest such site in the bulk. In 20 tests, twice the area moved such an energy by about 0.04 eV on average (3 to 6% of the mean size), and by 0.2 eV at most. The lab check above isn't of these energies.", "sort": "in place of Ni", "distance_from_the_boundary's_plane_A": 0.81, "segregation_energy_eV": {"r²SCAN": -1.82, "PBEsol": -1.79, "RPBE": -1.67}}, "by_coverage": [{"guests_per_nm2": 1.29, "guests'_spacing_along_their_rows_and_between_those_A": [8.6, 9.0], "doubts": ["Some of these results are doubtful; see the notes after them."], "results": {"r²SCAN": {"specific_resistance_fOhm_m2": 0.668, "conductance_per_fOhm_m2": 0.5997, "perfect_crystal's_ballistic_conductance_per_fOhm_m2": 1.0, "percent_of_channels_reflected": 40.1, "program's_estimate_of_the_k_sum's_error_in_the_conductance_percent": 0.9}, "PBEsol": {"specific_resistance_fOhm_m2": 0.641, "conductance_per_fOhm_m2": 0.6119, "perfect_crystal's_ballistic_conductance_per_fOhm_m2": 1.01, "percent_of_channels_reflected": 39.2, "program's_estimate_of_the_k_sum's_error_in_the_conductance_percent": 0.9}, "LAK": {"specific_resistance_fOhm_m2": 0.695, "conductance_per_fOhm_m2": 0.5891, "perfect_crystal's_ballistic_conductance_per_fOhm_m2": 0.997, "percent_of_channels_reflected": 40.9, "program's_estimate_of_the_k_sum's_error_in_the_conductance_percent": 0.9}}, "clean_boundary's_specific_resistance_fOhm_m2": {"r²SCAN": 0.575, "PBEsol": 0.556, "LAK": 0.595}, "added_resistance_fOhm_m2": {"r²SCAN": 0.093, "PBEsol": 0.085, "LAK": 0.1}, "added_as_percent_of_the_clean": {"r²SCAN": 16, "PBEsol": 15, "LAK": 17}, "agreement": "All 3 methods with a value have it raise the resistance, by 15% to 17%.", "in_r²SCAN": {"guest's_neighbours_within_1.25_times_its_shortest_bonds_A": {"Ni": [2.36, 2.66, 2.86, 2.86, 3.06], "Al": [2.71, 2.71, 2.87, 2.87, 2.92, 2.92]}, "widening_over_the_clean_boundary_A": 0.12, "grains'_slide_from_the_start_A": 0.27, "largest_change_in_a_distance_under_3.5_A_from_the_start_A": 0.16, "guest's_Bader_charge_e": "left out, as the program doubted its basins"}, "notes_on_the_results": {"doubts": ["In r²SCAN and PBEsol and LAK this cell or the clean one lacks the second, refined self-consistent run, so their difference is less sure."]}}, {"guests_per_nm2": 3.86, "guests'_spacing_along_their_rows_and_between_those_A": [2.9, 9.0], "doubts": ["Some of these results are doubtful; see the notes after them."], "results": {"r²SCAN": {"specific_resistance_fOhm_m2": 0.924, "conductance_per_fOhm_m2": 0.52, "perfect_crystal's_ballistic_conductance_per_fOhm_m2": 1.0, "percent_of_channels_reflected": 48.0, "program's_estimate_of_the_k_sum's_error_in_the_conductance_percent": 0.7}, "PBEsol": {"specific_resistance_fOhm_m2": 0.869, "conductance_per_fOhm_m2": 0.5368, "perfect_crystal's_ballistic_conductance_per_fOhm_m2": 1.01, "percent_of_channels_reflected": 46.6, "program's_estimate_of_the_k_sum's_error_in_the_conductance_percent": 0.7}, "LAK": {"specific_resistance_fOhm_m2": 0.984, "conductance_per_fOhm_m2": 0.5035, "perfect_crystal's_ballistic_conductance_per_fOhm_m2": 0.998, "percent_of_channels_reflected": 49.5, "program's_estimate_of_the_k_sum's_error_in_the_conductance_percent": 0.7}}, "clean_boundary's_specific_resistance_fOhm_m2": {"r²SCAN": 0.575, "PBEsol": 0.556, "LAK": 0.595}, "added_resistance_fOhm_m2": {"r²SCAN": 0.349, "PBEsol": 0.313, "LAK": 0.389}, "added_as_percent_of_the_clean": {"r²SCAN": 61, "PBEsol": 56, "LAK": 65}, "agreement": "All 3 methods with a value have it raise the resistance, by 56% to 65%.", "in_r²SCAN": {"guest's_neighbours_within_1.25_times_its_shortest_bonds_A": {"Ni": [2.48, 2.7, 2.81], "Sn": [2.86, 2.86], "Al": [2.92, 2.92, 2.98, 2.98, 3.18, 3.18]}, "widening_over_the_clean_boundary_A": 0.57, "grains'_slide_from_the_start_A": 1.02, "largest_change_in_a_distance_under_3.5_A_from_the_start_A": 0.91, "guest's_Bader_charge_e": -0.14}, "notes_on_the_results": {"doubts": ["From its start at the searched site the grains slid by 1.0 Å, and neighbours' distances changed by up to 0.9 Å. So the boundary has changed its form, and the added resistance includes that.", "In r²SCAN and PBEsol and LAK this cell or the clean one lacks the second, refined self-consistent run, so their difference is less sure."]}}], "the_boundary": {"about": "In r²SCAN, for the clean boundary in the periodic bicrystal. A bond joins unlike atoms within 3.1 Å. An atom is disturbed if its neighbours lie, as a root mean square, over a tenth of the shortest bond from their places in either grain.", "lattice_constants_A": [2.864, 2.864, 2.864], "energy_J_m2": 1.22, "excess_volume_A3_per_A2": 0.39, "repeat's_area_A2": 25.9, "the_boundary's_plane_is": "a mirror", "disturbed_atoms_per_nm2": 38.6, "net_bonds_missing_per_nm2": 15.4, "shortest_distances_A": {"bicrystal": {"Al–Al": 2.55, "Al–Ni": 2.41, "Ni–Ni": 2.36}, "bulk": {"Al–Al": 2.86, "Al–Ni": 2.48, "Ni–Ni": 2.86}}}, "structure_at_3.86_guests_per_nm2": {"guest's_place_among_the_atoms_between_counted_from_0": 19, "repeat_in_the_plane_A": [[2.8638, 0.0, 0.0], [0.0, 9.056, 0.0]], "lower_crystal": {"fills_the_heights_below_A": 3.362, "vectors_A": [[2.8638, 0.0, 0.0], [0.0, 9.056, 0.0], [0.0, -2.7168, 0.9056]], "atoms_A": [["Ni", 0.001, -0.021, 6.532], ["Al", 1.433, -0.927, 8.343]]}, "atoms_between_A": [["Al", 1.433, 3.609, 3.805], ["Ni", 0.001, 8.117, 3.834], ["Al", 1.433, 0.883, 4.711], ["Ni", 0.001, 5.409, 4.725], ["Al", 1.433, 7.205, 5.657], ["Ni", 0.001, 2.714, 5.592], ["Ni", 0.001, 9.051, 6.526], ["Al", 1.433, 4.51, 6.55], ["Al", 1.433, 1.823, 7.397], ["Ni", 0.001, 6.274, 7.519], ["Al", 1.433, 8.132, 8.299], ["Ni", 0.001, 3.613, 8.378], ["Ni", 0.001, 0.922, 9.169], ["Al", 1.433, 5.367, 9.384], ["Ni", 0.001, 7.249, 10.095], ["Al", 1.433, 2.736, 10.175], ["Al", 1.433, 9.044, 10.944], ["Ni", 0.001, 4.438, 11.464], ["Al", 1.433, 6.45, 11.93], ["Sn", 0.001, 1.883, 12.642], ["Ni", 0.001, 8.238, 12.764], ["Al", 1.433, 4.495, 13.755], ["Al", 1.433, 7.313, 14.608], ["Ni", 0.001, 2.861, 14.922], ["Al", 1.433, 0.989, 15.6], ["Ni", 0.001, 5.487, 15.606], ["Ni", 0.001, 8.22, 16.433], ["Al", 1.433, 3.748, 16.618], ["Ni", 0.001, 1.899, 17.439], ["Al", 1.433, 6.448, 17.402], ["Al", 1.433, 0.076, 18.299], ["Ni", 0.001, 4.67, 18.376], ["Al", 1.433, 2.816, 19.252], ["Ni", 0.001, 7.345, 19.226], ["Ni", 0.001, 0.995, 20.111], ["Al", 1.432, 5.551, 20.173], ["Al", 1.432, 8.253, 21.048], ["Ni", 0.001, 3.723, 21.053], ["Al", 1.432, 1.902, 21.951], ["Ni", 0.001, 6.444, 21.979], ["Al", 1.432, 4.621, 22.869], ["Ni", 0.0, 0.093, 22.876]], "upper_crystal": {"fills_the_heights_above_A": 23.323, "vectors_A": [[-2.8638, 0.0, 0.0], [0.0, -9.056, 0.0], [0.0, 2.7168, 0.9056]], "atoms_A": [["Ni", 2.864, 4.623, 18.342], ["Al", 1.432, 5.528, 20.154]]}}, "run_times": ["r²SCAN relaxation between two leads, in our DFT code (74 atoms): 13 s on one H200.", "r²SCAN relaxation of a bicrystal and its third vector, in our DFT code (168 atoms): 243 s on 32 vCPUs (AMD EPYC 9755).", "r²SCAN relaxation of a bicrystal and its third vector, in our DFT code (168 atoms): 9 s on one H200.", "r²SCAN relaxation between two leads, in our DFT code, 2 runs (74 to 216 atoms): 126 to 544 s each on 32 vCPUs (AMD EPYC 9755).", "r²SCAN transmission in our DFT code (324 atoms): 319 s on one H100.", "PBEsol transmission in our DFT code (324 atoms): 266 s on one H100.", "LAK transmission in our DFT code (324 atoms): 308 s on one H100.", "r²SCAN transmission in our DFT code, 2 runs (110 atoms): 701 to 1,608 s each on 32 vCPUs (AMD EPYC 9755, Intel Xeon).", "PBEsol transmission in our DFT code, 2 runs (110 atoms): 634 to 1,121 s each on 32 vCPUs (Intel Xeon).", "LAK transmission in our DFT code, 2 runs (110 atoms): 536 to 1,491 s each on 32 vCPUs (AMD EPYC, AMD EPYC 9755).", "r²SCAN relaxation of a bicrystal and its third vector, in our DFT code, 2 runs (56 atoms): 21 to 215 s each on 16 vCPUs (AMD EPYC, AMD EPYC 9755)."]}